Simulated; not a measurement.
{"series": "added HCl, on a rearranged form of hydroxylated tetragonal SrTiO₃(001), SrO-ended, with OH that bridge two Sr and lattice OH", "what_changes": "the coverage", "about": "These values are gathered from the members' own records, and the series may have further members that aren't given here. A pair of members is compared in the methods that have both. The methods disagree on it if two put it in opposite orders, each by more than any stated margin, and it's otherwise too close to tell if one is within that margin. Signs are counted likewise. A percentage is null where the mean size is within the margin. Agreement between methods doesn't show that they're right.", "quantities": [{"quantity": "the mean energy of HCl(g) → HCl(surface, split or whole), in eV", "methods_and_checks": ["r²SCAN+rVV10, on the lowest structures that a search on learned potentials and DFT's relaxations found. A mean or a change counts from the starting surface. RPBE, rev-vdW-DF2 and HSE06 are single points on the r²SCAN+rVV10 structures and lattice, and of those only rev-vdW-DF2 has dispersion. The cell keeps the untreated lattice, so a modified layer can be strained. Energies have no zero-point, thermal or spin–orbit terms, and none is a barrier. These values haven't been checked against measurements. The starting surface is a rearranged form, which a search with nothing added found below the surface as it was first made."], "members": [{"member": "0.8 per nm², or 1/4 for each (1×1) cell of the unreconstructed face (a tetragonal cell, with twice the cubic one's area)", "note": "Back bonds broken in the cell: 1 (1 of them to the starting surface's bridging OH, NHₓ or F). Added atoms that lie beneath a neighbour, other than H on N, O or a halogen: 0. Still whole: 0 of the 1 HCl. New bonds among the surface's own atoms: 1 Sr–O. Formed, and still on the surface: 1 H₂O (1 bonded to an atom of the surface).", "r²SCAN+rVV10": -2.13, "RPBE": -1.54, "rev-vdW-DF2": -1.91, "HSE06": -1.88}, {"member": "1.7 per nm², or 1/2 for each (1×1) cell of the unreconstructed face (a tetragonal cell, with twice the cubic one's area)", "note": "Back bonds broken in the cell: 2 (2 of them to the starting surface's bridging OH, NHₓ or F). Added atoms that lie beneath a neighbour, other than H on N, O or a halogen: 0. Still whole: 0 of the 2 HCl. New bonds among the surface's own atoms: 2 Sr–O. Formed, and still on the surface: 2 H₂O (2 bonded to an atom of the surface).", "r²SCAN+rVV10": -2.11, "RPBE": -1.51, "rev-vdW-DF2": -1.88, "HSE06": -1.85}, {"member": "3.3 per nm², or 1 for each (1×1) cell of the unreconstructed face (a tetragonal cell, with twice the cubic one's area)", "note": "Back bonds broken in the cell: 4 (4 of them to the starting surface's bridging OH, NHₓ or F). Added atoms that lie beneath a neighbour, other than H on N, O or a halogen: 0. Still whole: 0 of the 4 HCl. New bonds among the surface's own atoms: 4 Sr–O. Formed, and still on the surface: 4 H₂O (4 bonded to an atom of the surface).", "r²SCAN+rVV10": -1.97, "RPBE": -1.34, "rev-vdW-DF2": -1.75, "HSE06": -1.7}, {"member": "5.0 per nm², or 3/2 for each (1×1) cell of the unreconstructed face (a tetragonal cell, with twice the cubic one's area)", "note": "Back bonds broken in the cell: 13 (6 of them to the starting surface's bridging OH, NHₓ or F). Added atoms that lie beneath a neighbour, other than H on N, O or a halogen: 1. Atoms other than H, N, O, S and halogens that lie over 1.2 Å from the starting places that they best match: 2 Sr (up to 3.5 Å; 2 lifted by over 1.5 Å, and at most 2.6). Still whole: 0 of the 6 HCl. New bonds among the surface's own atoms: 1 Ti–O and 2 Sr–O. These changes count from the rearranged start. Of the back bonds of the surface as it was first made it breaks fewer (11), so some may only undo that rearrangement. New bonds to the starting surface's terminal groups aren't counted, though those can take part. Formed, and still on the surface: 4 H₂O (4 bonded to an atom of the surface).", "r²SCAN+rVV10": -1.78, "RPBE": -1.35, "rev-vdW-DF2": -1.62, "HSE06": -1.6}, {"member": "6.6 per nm², or 2 for each (1×1) cell of the unreconstructed face (a tetragonal cell, with twice the cubic one's area)", "note": "Back bonds broken in the cell: 14 (6 of them to the starting surface's bridging OH, NHₓ or F). Added atoms that lie beneath a neighbour, other than H on N, O or a halogen: 5. Atoms other than H, N, O, S and halogens that lie over 1.2 Å from the starting places that they best match: 2 Sr (up to 4.5 Å; 2 lifted by over 1.5 Å, and at most 4.0). Still whole: 0 of the 8 HCl. New bonds among the surface's own atoms: 1 Ti–O and 2 Sr–O. These changes count from the rearranged start. Of the back bonds of the surface as it was first made it breaks fewer (12), so some may only undo that rearrangement. New bonds to the starting surface's terminal groups aren't counted, though those can take part. Formed, and still on the surface: 4 H₂O (4 bonded to an atom of the surface).", "r²SCAN+rVV10": -1.72, "RPBE": -1.31, "rev-vdW-DF2": -1.56, "HSE06": -1.56}], "agreement": {"margin": 0.03, "all methods": {"on_each_member's_sign": {"agree": 5, "disagree": 0}, "on_each_pair's_order": {"agree": 7, "disagree": 0, "too_close_to_tell": 3}}, "RPBE against r²SCAN+rVV10": {"on_each_member's_sign": {"agree": 5, "disagree": 0}, "on_each_pair's_order": {"agree": 7, "disagree": 0, "too_close_to_tell": 3}, "mean_difference": 0.532, "mean_absolute_difference_as_percent_of_the_mean_size": 27.4, "mean_absolute_difference_in_changes_between_members_as_percent_of_their_mean_size": 53.0}, "rev-vdW-DF2 against r²SCAN+rVV10": {"on_each_member's_sign": {"agree": 5, "disagree": 0}, "on_each_pair's_order": {"agree": 9, "disagree": 0, "too_close_to_tell": 1}, "mean_difference": 0.198, "mean_absolute_difference_as_percent_of_the_mean_size": 10.2, "mean_absolute_difference_in_changes_between_members_as_percent_of_their_mean_size": 17.4}, "HSE06 against r²SCAN+rVV10": {"on_each_member's_sign": {"agree": 5, "disagree": 0}, "on_each_pair's_order": {"agree": 9, "disagree": 0, "too_close_to_tell": 1}, "mean_difference": 0.224, "mean_absolute_difference_as_percent_of_the_mean_size": 11.5, "mean_absolute_difference_in_changes_between_members_as_percent_of_their_mean_size": 26.1}}}, {"quantity": "the rise of the vacuum level over the slab's inside, in eV", "methods_and_checks": ["r²SCAN+rVV10, on the lowest structures that a search on learned potentials and DFT's relaxations found. A mean or a change counts from the starting surface. RPBE, rev-vdW-DF2 and HSE06 are single points on the r²SCAN+rVV10 structures and lattice, and of those only rev-vdW-DF2 has dispersion. The cell keeps the untreated lattice, so a modified layer can be strained. Energies have no zero-point, thermal or spin–orbit terms, and none is a barrier. These values haven't been checked against measurements. The starting surface is a rearranged form, which a search with nothing added found below the surface as it was first made. A rebuilt layer's shift of levels depends on the structure that its search ended in, which all the methods share. In 76 such layers a second search moved it by a mean 22% (0.24 eV) in r²SCAN+rVV10, and by up to 2 eV, with a change of sign. It moved 78 plain overlayers' shifts by a mean 4%, and seven of those by 0.05 to 0.5 eV."], "members": [{"member": "0.8 per nm², or 1/4 for each (1×1) cell of the unreconstructed face (a tetragonal cell, with twice the cubic one's area)", "r²SCAN+rVV10": 0.53, "RPBE": 0.52, "rev-vdW-DF2": 0.5, "HSE06": 0.53}, {"member": "1.7 per nm², or 1/2 for each (1×1) cell of the unreconstructed face (a tetragonal cell, with twice the cubic one's area)", "r²SCAN+rVV10": 0.98, "RPBE": 0.96, "rev-vdW-DF2": 0.94, "HSE06": 0.99}, {"member": "3.3 per nm², or 1 for each (1×1) cell of the unreconstructed face (a tetragonal cell, with twice the cubic one's area)", "r²SCAN+rVV10": 1.46, "RPBE": 1.44, "rev-vdW-DF2": 1.39, "HSE06": 1.48}, {"member": "5.0 per nm², or 3/2 for each (1×1) cell of the unreconstructed face (a tetragonal cell, with twice the cubic one's area)", "r²SCAN+rVV10": 1.51, "RPBE": 1.48, "rev-vdW-DF2": 1.46, "HSE06": 1.51}, {"member": "6.6 per nm², or 2 for each (1×1) cell of the unreconstructed face (a tetragonal cell, with twice the cubic one's area)", "r²SCAN+rVV10": 2.1, "RPBE": 2.08, "rev-vdW-DF2": 2.03, "HSE06": 2.12}], "agreement": {"margin": 0.03, "all methods": {"on_each_member's_sign": {"agree": 5, "disagree": 0}, "on_each_pair's_order": {"agree": 9, "disagree": 0, "too_close_to_tell": 1}}, "RPBE against r²SCAN+rVV10": {"on_each_member's_sign": {"agree": 5, "disagree": 0}, "on_each_pair's_order": {"agree": 10, "disagree": 0}, "mean_difference": -0.02, "mean_absolute_difference_as_percent_of_the_mean_size": 1.5, "mean_absolute_difference_in_changes_between_members_as_percent_of_their_mean_size": 1.1}, "rev-vdW-DF2 against r²SCAN+rVV10": {"on_each_member's_sign": {"agree": 5, "disagree": 0}, "on_each_pair's_order": {"agree": 10, "disagree": 0}, "mean_difference": -0.052, "mean_absolute_difference_as_percent_of_the_mean_size": 4.0, "mean_absolute_difference_in_changes_between_members_as_percent_of_their_mean_size": 3.0}, "HSE06 against r²SCAN+rVV10": {"on_each_member's_sign": {"agree": 5, "disagree": 0}, "on_each_pair's_order": {"agree": 9, "disagree": 0, "too_close_to_tell": 1}, "mean_difference": 0.01, "mean_absolute_difference_as_percent_of_the_mean_size": 0.8, "mean_absolute_difference_in_changes_between_members_as_percent_of_their_mean_size": 1.6}}}, {"quantity": "the energy to take off H₂O(g), in eV", "methods_and_checks": ["r²SCAN+rVV10. Each value is one local removal from the lowest structure that a search found, with ligands from within 5 Å. What stays behind was only relaxed, so a value is an upper bound, and can jump by several eV between members with the atom that was within reach and how well its hole heals. All the methods share those structures, so their agreement doesn't make such a jump a trend in etching. None has been checked against a measurement. RPBE, rev-vdW-DF2 and HSE06 are single points on the r²SCAN+rVV10 structures and lattice, and of those only rev-vdW-DF2 has dispersion. The cell keeps the untreated lattice, so a modified layer can be strained. Energies have no zero-point, thermal or spin–orbit terms, and none is a barrier."], "members": [{"member": "0.8 per nm², or 1/4 for each (1×1) cell of the unreconstructed face (a tetragonal cell, with twice the cubic one's area)", "note": "Bonds cut: 2 Sr–O. It had 2 of its 2 ligands already.", "r²SCAN+rVV10": 1.0, "RPBE": 0.49, "rev-vdW-DF2": 0.88, "HSE06": 0.73}, {"member": "1.7 per nm², or 1/2 for each (1×1) cell of the unreconstructed face (a tetragonal cell, with twice the cubic one's area)", "note": "Bonds cut: 2 Sr–O. It had 2 of its 2 ligands already.", "r²SCAN+rVV10": 1.02, "RPBE": 0.48, "rev-vdW-DF2": 0.89, "HSE06": 0.74}, {"member": "3.3 per nm², or 1 for each (1×1) cell of the unreconstructed face (a tetragonal cell, with twice the cubic one's area)", "note": "Bonds cut: 2 Sr–O. It had 2 of its 2 ligands already.", "r²SCAN+rVV10": 0.87, "RPBE": 0.31, "rev-vdW-DF2": 0.74, "HSE06": 0.57}, {"member": "5.0 per nm², or 3/2 for each (1×1) cell of the unreconstructed face (a tetragonal cell, with twice the cubic one's area)", "note": "Bonds cut: 1 Sr–O. It had 2 of its 2 ligands already.", "r²SCAN+rVV10": 0.8, "RPBE": 0.49, "rev-vdW-DF2": 0.73, "HSE06": 0.64}, {"member": "6.6 per nm², or 2 for each (1×1) cell of the unreconstructed face (a tetragonal cell, with twice the cubic one's area)", "note": "Bonds cut: 1 Sr–O. It had 2 of its 2 ligands already.", "r²SCAN+rVV10": 1.1, "RPBE": 0.71, "rev-vdW-DF2": 1.02, "HSE06": 0.91}], "agreement": {"margin": 0.03, "all methods": {"on_each_member's_sign": {"agree": 5, "disagree": 0}, "on_each_pair's_order": {"agree": 6, "disagree": 1, "too_close_to_tell": 3}}, "RPBE against r²SCAN+rVV10": {"on_each_member's_sign": {"agree": 5, "disagree": 0}, "on_each_pair's_order": {"agree": 6, "disagree": 1, "too_close_to_tell": 3}, "mean_difference": -0.462, "mean_absolute_difference_as_percent_of_the_mean_size": 48.2, "mean_absolute_difference_in_changes_between_members_as_percent_of_their_mean_size": 86.7}, "rev-vdW-DF2 against r²SCAN+rVV10": {"on_each_member's_sign": {"agree": 5, "disagree": 0}, "on_each_pair's_order": {"agree": 8, "disagree": 0, "too_close_to_tell": 2}, "mean_difference": -0.106, "mean_absolute_difference_as_percent_of_the_mean_size": 11.1, "mean_absolute_difference_in_changes_between_members_as_percent_of_their_mean_size": 22.7}, "HSE06 against r²SCAN+rVV10": {"on_each_member's_sign": {"agree": 5, "disagree": 0}, "on_each_pair's_order": {"agree": 8, "disagree": 1, "too_close_to_tell": 1}, "mean_difference": -0.24, "mean_absolute_difference_as_percent_of_the_mean_size": 25.1, "mean_absolute_difference_in_changes_between_members_as_percent_of_their_mean_size": 49.3}}}, {"quantity": "the mean energy of HCl(g) → HCl(surface, split or whole), with the RPA, in eV", "methods_and_checks": ["r²SCAN+rVV10, as for the other mean energy. The RPA is exact exchange and the random-phase approximation's correlation on PBEsol's orbitals, in the DFT code, as single points without spin on the r²SCAN+rVV10 structures, and rSE adds renormalised single excitations. The slabs have one shifted k-point, or 2×2 where that needed a large correction, and 10 Å or more of vacuum, and the response a cutoff of 200 eV, with the DFT code's own corrections for the mesh and that cutoff. A 2×2 mesh moved three such energies by at most 2%, and six with large corrections by 1 to 22% (about 0.02 eV at most). 400 eV moved three on Si(100) by about 1%. These values haven't been checked against measurements."], "members": [{"member": "0.8 per nm², or 1/4 for each (1×1) cell of the unreconstructed face (a tetragonal cell, with twice the cubic one's area)", "note": "rSE may overbind on a metal with an empty d shell: against 13 measured adsorptions on TiO₂ it did so by a mean 29% (0.23 eV), where the plain RPA erred by 8%.", "r²SCAN+rVV10": -2.13, "RPA": -1.95, "RPA+rSE": -1.91}, {"member": "1.7 per nm², or 1/2 for each (1×1) cell of the unreconstructed face (a tetragonal cell, with twice the cubic one's area)", "note": "rSE may overbind on a metal with an empty d shell: against 13 measured adsorptions on TiO₂ it did so by a mean 29% (0.23 eV), where the plain RPA erred by 8%.", "r²SCAN+rVV10": -2.11, "RPA": -1.93, "RPA+rSE": -1.89}, {"member": "3.3 per nm², or 1 for each (1×1) cell of the unreconstructed face (a tetragonal cell, with twice the cubic one's area)", "note": "rSE may overbind on a metal with an empty d shell: against 13 measured adsorptions on TiO₂ it did so by a mean 29% (0.23 eV), where the plain RPA erred by 8%.", "r²SCAN+rVV10": -1.97, "RPA": -1.78, "RPA+rSE": -1.77}, {"member": "5.0 per nm², or 3/2 for each (1×1) cell of the unreconstructed face (a tetragonal cell, with twice the cubic one's area)", "note": "rSE may overbind on a metal with an empty d shell: against 13 measured adsorptions on TiO₂ it did so by a mean 29% (0.23 eV), where the plain RPA erred by 8%.", "r²SCAN+rVV10": -1.78, "RPA": -1.6, "RPA+rSE": -1.65}, {"member": "6.6 per nm², or 2 for each (1×1) cell of the unreconstructed face (a tetragonal cell, with twice the cubic one's area)", "note": "rSE may overbind on a metal with an empty d shell: against 13 measured adsorptions on TiO₂ it did so by a mean 29% (0.23 eV), where the plain RPA erred by 8%.", "r²SCAN+rVV10": -1.72, "RPA": -1.53, "RPA+rSE": -1.56}], "agreement": {"margin": 0.03, "all methods": {"on_each_member's_sign": {"agree": 5, "disagree": 0}, "on_each_pair's_order": {"agree": 9, "disagree": 0, "too_close_to_tell": 1}}, "RPA against r²SCAN+rVV10": {"on_each_member's_sign": {"agree": 5, "disagree": 0}, "on_each_pair's_order": {"agree": 9, "disagree": 0, "too_close_to_tell": 1}, "mean_difference": 0.184, "mean_absolute_difference_as_percent_of_the_mean_size": 9.5, "mean_absolute_difference_in_changes_between_members_as_percent_of_their_mean_size": 2.6}, "RPA+rSE against r²SCAN+rVV10": {"on_each_member's_sign": {"agree": 5, "disagree": 0}, "on_each_pair's_order": {"agree": 9, "disagree": 0, "too_close_to_tell": 1}, "mean_difference": 0.186, "mean_absolute_difference_as_percent_of_the_mean_size": 9.6, "mean_absolute_difference_in_changes_between_members_as_percent_of_their_mean_size": 20.9}}}, {"quantity": "the energy to take off SrCl₂(g), in eV", "methods_and_checks": ["r²SCAN+rVV10. Each value is one local removal from the lowest structure that a search found, with ligands from within 5 Å. What stays behind was only relaxed, so a value is an upper bound, and can jump by several eV between members with the atom that was within reach and how well its hole heals. All the methods share those structures, so their agreement doesn't make such a jump a trend in etching. None has been checked against a measurement. RPBE, rev-vdW-DF2 and HSE06 are single points on the r²SCAN+rVV10 structures and lattice, and of those only rev-vdW-DF2 has dispersion. The cell keeps the untreated lattice, so a modified layer can be strained. Energies have no zero-point, thermal or spin–orbit terms, and none is a barrier."], "members": [{"member": "3.3 per nm², or 1 for each (1×1) cell of the unreconstructed face (a tetragonal cell, with twice the cubic one's area)", "note": "Bonds cut: 4 Sr–O and 1 Sr–Cl. It had 1 of its 2 ligands, and took 1 from other atoms.", "r²SCAN+rVV10": 4.95, "RPBE": 2.73, "rev-vdW-DF2": 4.47, "HSE06": 3.84}, {"member": "5.0 per nm², or 3/2 for each (1×1) cell of the unreconstructed face (a tetragonal cell, with twice the cubic one's area)", "note": "Bonds cut: 2 Sr–O and 3 Sr–Cl. It had 2 of its 2 ligands already.", "r²SCAN+rVV10": 4.27, "RPBE": 2.54, "rev-vdW-DF2": 3.95, "HSE06": 3.35}, {"member": "6.6 per nm², or 2 for each (1×1) cell of the unreconstructed face (a tetragonal cell, with twice the cubic one's area)", "note": "Bonds cut: 2 Sr–O and 3 Sr–Cl. It had 2 of its 2 ligands already.", "r²SCAN+rVV10": 3.87, "RPBE": 3.23, "rev-vdW-DF2": 3.75, "HSE06": 3.46}], "agreement": {"margin": 0.03, "all methods": {"on_each_member's_sign": {"agree": 3, "disagree": 0}, "on_each_pair's_order": {"agree": 1, "disagree": 2}}, "RPBE against r²SCAN+rVV10": {"on_each_member's_sign": {"agree": 3, "disagree": 0}, "on_each_pair's_order": {"agree": 1, "disagree": 2}, "mean_difference": -1.53, "mean_absolute_difference_as_percent_of_the_mean_size": 35.1, "mean_absolute_difference_in_changes_between_members_as_percent_of_their_mean_size": 146.3}, "rev-vdW-DF2 against r²SCAN+rVV10": {"on_each_member's_sign": {"agree": 3, "disagree": 0}, "on_each_pair's_order": {"agree": 3, "disagree": 0}, "mean_difference": -0.307, "mean_absolute_difference_as_percent_of_the_mean_size": 7.0, "mean_absolute_difference_in_changes_between_members_as_percent_of_their_mean_size": 33.3}, "HSE06 against r²SCAN+rVV10": {"on_each_member's_sign": {"agree": 3, "disagree": 0}, "on_each_pair's_order": {"agree": 2, "disagree": 1}, "mean_difference": -0.813, "mean_absolute_difference_as_percent_of_the_mean_size": 18.6, "mean_absolute_difference_in_changes_between_members_as_percent_of_their_mean_size": 64.8}}}]}